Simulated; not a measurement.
{"formula": "CsK3Sb2O5", "space_group": "Cm", "property": "effective masses", "method": {"name": "r²SCAN without spin–orbit coupling or phonons, as the bare bands' conductivity masses, averaged over each edge's carriers at 300 K", "program": "The DFT code and BoltzTraP2 26.3.1", "known_error": "We have no test on bands as narrow as its holes', whose masses depend strongly on the functional, and whose real carriers often hop as small polarons, while in our tests the electrons' masses of 12 semiconductors were 8% off HSE06's."}, "notes": ["A carrier's mass is the harmonic mean over directions.", "The distance to the next band is the least at one k-point, among the states within 0.1 eV of the edge.", "Spin–orbit coupling on its heavy atoms can change the masses markedly.", "Coordinates of k are in the reciprocal axes of the conventional cell.", "The remaining notes are on the crystal's structure and ground state.", "The gap in r²SCAN is typically 20 to 30% too narrow, by our tests."], "caution": "Some of these results are doubtful; see the notes after them.", "values": {"electron_mass_mₑ": 1.9, "electron_masses_by_direction_mₑ": {"along b": 1.6, "at 8° from [101]": 1.8, "at 22° from [10−1]": 2.5}, "electron_density_of_states_mass_mₑ": 3.7, "effective_density_of_conduction_states_at_300_K_per_cm3": 1.8e+20, "conduction_bottom_at": "Γ", "distance_to_the_next_conduction_band_eV": 0.06, "hole_mass_mₑ": 3.5, "hole_masses_by_direction_mₑ": {"at 13° from a": 1.8, "at 13° from the normal to the ab plane": 4.4, "along b": 15}, "hole_density_of_states_mass_mₑ": 4.6, "effective_density_of_valence_states_at_300_K_per_cm3": 2.4e+20, "valence_top_at": "zone-boundary point k = (1, 0, 0)", "distance_to_the_next_valence_band_eV": 0.34}, "structure": {"cell": {"a": 9.821, "b": 6.639, "c": 7.769, "beta": 98.98}, "sites": [["Cs", "2a", 0, 0, 0], ["K", "2a", 0.0004, 0, 0.5076], ["K", "2a", 0.334, 0, 0.3719], ["K", "2a", 0.6615, 0, 0.6469], ["Sb", "2a", 0.3601, 0, 0.835], ["Sb", "2a", 0.6609, 0, 0.2029], ["O", "2a", 0.5579, 0, 0.9568], ["O", "4b", 0.077, 0.2806, 0.3062], ["O", "4b", 0.3776, 0.2202, 0.6812]], "relaxed_in": "r²SCAN", "starting_structure": "a calculated one from the Open Quantum Materials Database"}, "ground_state": {"method": "r²SCAN", "program": "dft", "energy_above_hull_meV_per_atom": 22, "magnetic_order": "none"}, "notes_on_the_results": {"notes": ["HSE06 puts the conduction bottom near k = (0.11, 0.24, −0.47), so the electrons' masses may differ from these.", "With spin–orbit coupling the conduction bottom is at a point near k = (0, 0.28, 0.5), so the electrons' masses may differ from these."]}, "run_times": {"this_property": ["r²SCAN single point with band energies (11 atoms, 36 k-points, bands at 72 k-points): 37 s on 4 vCPUs (Intel Xeon).", "r²SCAN single point with band energies, 4 runs (11 atoms, 36 k-points): from 8 s (bands at 260 k-points) to 25 s (bands at 320 k-points) on 16 vCPUs, summing to 66 s.", "BoltzTraP2, band interpolation and Boltzmann transport (11 atoms, 4 bands, 590 irreducible k-points): 5 s on 4 vCPUs (Intel Xeon).", "Together these used 20 vCPU-minutes."]}}